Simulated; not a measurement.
{"formula": "C10H13ClO2", "space_group": "P2_1", "property": "spin–orbit splittings at the band edges", "method": {"name": "r²SCAN with spin–orbit coupling", "program": "dft", "known_error": "In our tests on 11 semiconductors with no atom heavier than tellurium, r²SCAN's split-off energies were typically 5% under the measured ones (in Carrier and Wei, arXiv:cond-mat/0403409), while its gaps are usually too narrow, and its spin splittings have had only one test against measurement (Sakano et al., arXiv:1205.3005)."}, "notes": ["The bands, and so the gap, were made self-consistent with spin–orbit coupling, with no atom moved.", "Coordinates of k are in the reciprocal axes of the conventional cell.", "The remaining notes are on the crystal's structure and ground state.", "In a crystal of molecules, the gap in r²SCAN+rVV10 was typically 35 to 45% narrower than by G₀W₀ in our tests."], "structure": {"cell": {"a": 5.906, "b": 8.678, "c": 9.475, "beta": 106.32}, "sites": [["C", "2a", 0.0179, 0, 0.3369], ["C", "2a", 0.0536, 0.0901, 0.0932], ["C", "2a", 0.111, 0.585, 0.2122], ["C", "2a", 0.1429, 0.089, 0.246], ["C", "2a", 0.168, 0.1694, 0.0055], ["C", "2a", 0.311, 0.8404, 0.7023], ["C", "2a", 0.3501, 0.1698, 0.311], ["C", "2a", 0.3628, 0.2905, 0.5342], ["C", "2a", 0.375, 0.2499, 0.0743], ["C", "2a", 0.469, 0.2526, 0.2266], ["H", "2a", -0.0838, 0.3816, 0.6479], ["H", "2a", 0.1075, 0.5274, 0.9563], ["H", "2a", 0.1706, 0.4933, 0.7183], ["H", "2a", 0.0833, 0.463, 0.1843], ["H", "2a", 0.1414, 0.6006, 0.3302], ["H", "2a", 0.0445, 1.0502, 0.4458], ["H", "2a", 0.1699, 0.2947, 0.5018], ["H", "2a", 0.1701, 0.8079, 0.7503], ["H", "2a", 0.2641, 0.6267, 0.18], ["H", "2a", 0.2542, 0.8171, 0.585], ["H", "2a", 0.3377, 0.9647, 0.7191], ["H", "2a", 0.4308, 0.4007, 0.5073], ["H", "2a", 0.427, 0.2696, 0.6522], ["O", "2a", 0.094, 0.1729, 0.8568], ["O", "2a", 0.4425, 0.1652, 0.4621], ["Cl", "2a", 0.5193, 0.3498, 0.9662]], "relaxed_in": "r²SCAN+rVV10", "starting_structure": "a measured one from the Crystallography Open Database"}, "values": {"r²SCAN_gap_without_the_coupling_eV": 3.89, "r²SCAN_gap_with_the_coupling_eV": 3.89, "valence_top_at": "zone-boundary point k = (0.5, 0, −0.5)", "conduction_bottom_at": "near k = (0.42, 0, −0.67)", "valence_spin_splitting_meV": 0, "valence_spin_splitting_coefficient_α_eV_Å": "under 0.05", "conduction_spin_splitting_meV": 0}, "ground_state": {"method": "r²SCAN+rVV10", "program": "dft", "energy_above_hull_meV_per_atom": 197, "magnetic_order": "none"}, "notes_on_the_results": {"notes": ["Without the coupling, neither edge is a threefold level that lies clear of the other bands, so no split-off energy is given.", "Spins at the valence edge: the band's two branches lie within 1 meV of each other. Near the zone-boundary point k = (0.5, 0, −0.5) they have no splitting that is linear in k, or one with a coefficient under 0.05 eV Å.", "Spins at the conduction edge: the band's two branches lie within 1 meV of each other. The edge lies 0.167 Å⁻¹ from the zone-boundary point k = (0.5, 0, −0.5), where time reversal makes them meet, and 21 meV lower than the band there. That is more than the splitting, so the edge has been moved by something else, and no linear coefficient describes it.", "The remaining notes are on the crystal's structure and ground state.", "Its volume ends 9% smaller than in the measured structure from which it began. The calculation leaves out thermal and zero-point expansion."]}, "run_times": {"this_property": ["r²SCAN single point, 2 runs (52 atoms): 7 s (24 k-points) and 11 s (84 k-points) on 16 vCPUs (AMD EPYC).", "r²SCAN single point with band energies, 3 runs (52 atoms, 24 k-points): from 10 s (bands at 11 k-points) to 33 s (bands at 81 k-points) on 16 vCPUs (AMD EPYC), summing to 66 s.", "r²SCAN+SOC single point with band energies (52 atoms, 24 k-points, with a search for the band edges over many further k-points): 72 s on 16 vCPUs (AMD EPYC).", "Together these used 42 vCPU-minutes."]}}